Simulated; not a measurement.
{"formula": "Cs3Hg2MnCl9", "space_group": "R-3m", "property": "magnetic ground state among collinear orders", "method": {"name": "r²SCAN+U+rVV10 (U = 1.7 eV on Mn)", "program": "dft", "known_error": "On oxides and halides with a U in our tests, it told rightly whether a magnet has a net moment or is an antiferromagnet in 158 of 184, missed measured ordered moments by 0.3 μB on average, and gave an order to 10 of 11 that really have none. Its competing phases and elements may have used any of our builds. Put on one zero, their energies agreed within 0.13 meV per atom in nine of ten, but about one magnetic run in fifty ended in another state."}, "notes": ["The moments are spins alone, and a site's is that within a sphere whose radius is about 0.4 of its atom's shortest bond.", "The values with spin–orbit coupling rest on a further run, with no atom moved and the spins started along c. All the others leave it out.", "In our tests on five chlorides and bromides, the gap in r²SCAN with a U was up to 1.5 eV too narrow.", "The nearest spins form triangles, whose three spins can't all be opposed. So a non-collinear order, which this search leaves out, may be lower."], "caution": "Some of these results are doubtful; see the notes after them.", "values": {"magnetic_order": "antiferromagnetic", "kind_of_order_is_decided_in_this_method": false, "net_moment_μB_per_formula_unit": 0.0, "site_moments_μB": {"Mn": [4.5, -4.5]}, "with_spin_orbit": {"sizes_of_spin_moments_μB": {"Mn": 4.5}}, "without_it_on_the_same_k_points": {"sizes_of_spin_moments_μB": {"Mn": 4.5}}, "list_of_orders": [{"order": "the ground state's order (spins opposed in 2/3 of the Mn–Mn pairs at 7.35 Å and 1/3 at 10.34 Å)", "energy_meV_per_magnetic_atom": -0.5}, {"order": "spins opposed in 2/3 of the Mn–Mn pairs at 7.35 Å and 2/3 at 10.34 Å", "energy_meV_per_magnetic_atom": -0.4}, {"order": "spins opposed in none of the Mn–Mn pairs at 7.35 Å and all at 10.34 Å", "energy_meV_per_magnetic_atom": 0.0}, {"order": "parallel spins", "energy_meV_per_magnetic_atom": 0}]}, "structure": {"cell": {"a": 7.347, "c": 28.275}, "sites": [["Cs", "3a", 0, 0, 0], ["Cs", "6c", 0, 0, 0.2212], ["Hg", "6c", 0, 0, 0.3873], ["Mn", "3b", 0, 0, 0.5], ["Cl", "9e", 0.5, 0, 0], ["Cl", "18h", 0.1631, 0.8369, 0.5529]], "relaxed_in": "r²SCAN+U+rVV10 (U = 1.7 eV on Mn)", "starting_structure": "a calculated one, made by putting other elements into a structure from the Materials Project or the Crystallography Open Database and relaxing it with the learned potential PET-OMat"}, "ground_state": {"method": "r²SCAN+U+rVV10", "program": "dft", "energy_above_hull_meV_per_atom": 13}, "notes_on_the_results": {"notes": ["By their coarse meshes of k-points, the list's energies can be several meV off.", "The magnetic order is undecided, since the lowest states are too close to rank with confidence. One of them has a net moment of 5.0 μB per formula unit, and the values are for another. Spins are opposed in 2/3 of the Mn–Mn pairs at 7.35 Å and in 1/3 at 10.34 Å. The spins form alternating (101) layers, 6.2 Å apart. With its spins parallel, the net moment is 5.00 μB per formula unit, which counts the spin outside the spheres too. The spins lie 7.3 Å or more apart and hardly couple, so they would be paramagnetic at all but the lowest temperatures.", "This is the lowest state found from four collinear starts. The list's distances and energies, per Mn, are from rougher runs with fewer k-points, on the structure relaxed from parallel spins. With the full k-points, and relaxed only where that promised a gain, this state lies 0.5 meV per Mn below parallel spins. Relaxing this order promised next to no gain, so its structure is the one to which the parallel start relaxed."]}}